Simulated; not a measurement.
{"material": "amorphous Hf₃₉Zr₃₆La₂₅ oxynitride with 40% N", "nominal_atomic_percent": {"Hf": 15.22, "La": 9.76, "N": 24.39, "O": 36.59, "Zr": 14.05}, "how_its_cells_were_made": "The learned potential PET-MAD-S 1.6 cooled 6 melts of about 101 atoms (starting temperature 4300 to 4500 K) at 95 to 99 K/ps, with its pressure corrected to DFT's, to 45% of their starting temperature, and then to 300 K in a few ps. VASP, in r²SCAN+rVV10 without spin, then relaxed each glass's atoms and volume at 0 K. Springs kept the hot anions from pairing. So fast a quench leaves more disorder than a real glass has, and the composition may really crystallise or unmix.", "cell": "Number 5 of 6. One cell's values scatter about the glass's.", "atoms_in_the_cell": {"Hf": 15, "La": 10, "N": 24, "O": 37, "Zr": 14}, "structure": {"method": "A learned potential's quench, last relaxed in r²SCAN+rVV10 by our DFT code.", "cubic_cell_side_angstrom": 11.229, "positions_angstrom": {"Hf": [[3.74, 0.97, 11.16], [0.61, 8.77, 10.99], [4.33, 4.12, 0.84], [3.01, 3.78, 6.36], [1.4, 4.55, 3.75], [6.37, 6.88, 1.32], [0.84, 11.2, 8.39], [5.97, 7.42, 7.49], [3.94, 9.77, 1.87], [1.27, 2.66, 1.14], [0.97, 10.79, 2.58], [4.23, 5.06, 9.08], [10.0, 4.99, 5.53], [3.7, 1.02, 7.85], [8.08, 5.4, 9.24]], "La": [[9.97, 8.2, 8.16], [8.28, 7.54, 4.66], [6.82, 11.04, 6.47], [9.49, 2.17, 3.28], [4.27, 6.59, 4.46], [9.57, 0.64, 10.84], [3.55, 8.93, 9.34], [4.04, 1.7, 3.64], [9.3, 2.24, 7.47], [9.89, 5.64, 1.55]], "N": [[5.54, 5.2, 2.23], [7.85, 0.35, 8.66], [6.14, 5.3, 8.17], [8.13, 4.62, 4.62], [8.12, 7.42, 2.25], [3.96, 6.93, 7.95], [2.31, 2.89, 4.65], [5.1, 10.61, 0.37], [2.21, 5.44, 5.55], [1.15, 7.6, 9.04], [10.57, 9.01, 3.79], [2.53, 8.98, 0.26], [4.64, 7.88, 2.03], [0.65, 6.85, 0.6], [10.95, 10.04, 9.56], [2.04, 4.82, 8.42], [2.39, 0.79, 9.61], [10.8, 3.19, 5.34], [10.83, 5.94, 3.83], [8.36, 3.35, 9.51], [2.53, 0.63, 1.63], [3.53, 5.79, 10.99], [1.9, 2.04, 7.22], [2.7, 10.34, 7.51]], "O": [[6.65, 2.03, 3.32], [6.85, 2.51, 7.16], [11.03, 0.55, 3.93], [5.18, 8.93, 5.97], [8.81, 4.78, 7.2], [0.08, 3.71, 2.38], [8.75, 9.27, 6.38], [5.11, 10.88, 3.1], [10.0, 6.07, 9.7], [4.87, 4.14, 5.4], [11.06, 6.98, 6.31], [11.07, 1.68, 9.04], [0.51, 3.77, 10.8], [11.08, 11.22, 6.6], [4.55, 0.58, 6.04], [7.2, 6.18, 10.91], [8.43, 3.82, 1.79], [8.05, 9.74, 0.12], [7.89, 7.27, 8.19], [2.73, 3.8, 2.2], [5.39, 3.79, 10.4], [2.9, 2.91, 10.97], [10.85, 9.83, 1.22], [8.51, 0.31, 1.99], [2.25, 6.36, 3.09], [11.11, 1.26, 1.36], [8.05, 9.76, 3.88], [2.39, 8.13, 5.57], [4.96, 2.13, 1.32], [4.11, 3.13, 8.14], [7.1, 1.21, 11.09], [5.86, 9.13, 8.73], [8.63, 0.88, 5.4], [2.27, 0.06, 4.48], [6.36, 6.55, 5.67], [5.1, 0.74, 9.27], [2.12, 9.12, 2.94]], "Zr": [[6.97, 3.99, 3.05], [6.64, 2.44, 9.34], [2.75, 7.05, 1.2], [6.7, 10.51, 10.0], [1.62, 2.81, 9.23], [0.75, 5.81, 10.03], [8.93, 9.43, 2.08], [6.48, 0.63, 1.72], [6.72, 4.41, 6.39], [1.95, 6.71, 7.24], [0.76, 7.63, 4.25], [0.99, 1.56, 5.44], [9.79, 10.45, 5.12], [3.4, 9.95, 5.68]]}}, "density": {"method": "The volume that VASP's r²SCAN+rVV10 gave after the learned potential's quench.", "known_error": "It was 4% from the measured density (root mean square) in 45 oxide glasses and dense films.", "g_per_cm3": 7.35}, "thermal_conductivity": {"method": "Calculated by the harmonic theory of Allen and Feldman, in r²SCAN+rVV10 without spin, by our plane-wave PAW DFT code. That relaxed the cell's atoms again at its volume, to 0.003 eV/Å, and found its force constants by perturbation theory, at 500 eV and Γ. They were interpolated to 4×4×4 wavevectors, with the long-ranged forces of the Born charges. A mode's diffusivity sums its couplings to the others by the heat flux, and we gave that sum's delta function a Gaussian's standard deviation of 1 meV, which is four spacings of the lower half of the modes. The modes have Bose–Einstein statistics, and the structure is frozen at every temperature. Anharmonicity, the long free paths of sound waves, any electrons' heat and a film's interfaces are left out.", "known_error": "It usually reads low, and it failed its check on films. For about 55 bulk oxide glasses at room temperature, it gave a median 0.8 of the measured value, and 0.65 to 1.1 for eight in ten. About a quarter of those were measured as diffusivities, which we multiplied by our own heat capacities. For 19 oxide and nitride films the median was 0.8 too, but that range was 0.5 to 1.6, and it predicted the changes between one laboratory's films no better than assuming none. In–Zn and In–Ga–Zn oxides read 0.45 to 0.75, and no oxide of Hf or Zr could be checked. Other temperatures are nearly unchecked, and the cold values can be much lower still, as Si₃N₄'s was at 100 K.", "at_300_k_w_per_m_k": 0.774, "along_x_y_and_z_at_300_k_w_per_m_k": [0.785, 0.758, 0.777], "by_temperature_w_per_m_k": {"100 K": 0.393, "150 K": 0.539, "200 K": 0.645, "250 K": 0.72, "300 K": 0.774, "400 K": 0.839, "500 K": 0.874, "600 K": 0.895}}, "dielectric_response": {"method": "Perturbation theory in r²SCAN+rVV10 by our DFT code, on a shifted 2×2×2 mesh, with the ions' part from the harmonic modes at Γ. One soft mode can dominate that part in a cell.", "known_error": "These weren't themselves checked against measurements. In 356 oxide cells both constants were a median 2% above those of a method in VASP, whose static constant erred by about 25% against measured oxides. That one was 1.6 to 1.8 times too high for five of nine films with much La or Zr, and only 0.4 to 0.6 of the four highest measured constants, those of Nb₂O₅, SrTa₂O₆, LaLuO₃ and a bismuth borate.", "electronic_dielectric_constant": 5.68, "static_dielectric_constant": 26.9, "mean_born_charges_e": {"Hf": 4.7, "La": 4.23, "N": -3.32, "O": -2.75, "Zr": 4.89}}, "run_times": ["r²SCAN+rVV10 relaxation, perturbation theory with a field and Allen–Feldman sums in our DFT code (100 atoms): 865 s on 16 vCPUs (AMD EPYC)."]}